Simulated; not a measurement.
{"formula": "HfCo4Ir", "space_group": "F-43m", "property": "plasma frequency and Fermi velocity", "method": {"name": "r²SCAN", "program": "The DFT code and BoltzTraP2 26.3.1", "known_error": "In our tests on 28 metals, its plasma frequencies missed the measured ones by 13% in the median and were mostly too high, most of all in the magnets Fe and FeSn, at 1.7 and 2.6 times the measured."}, "notes": ["BoltzTraP2 interpolated the bands from 104 irreducible k-points. The sums over the Fermi surface are at 300 K, without spin–orbit coupling. The plasma frequency is Drude's, unscreened. All electrons are taken to have one mean free path λ, which isn't calculated. Correlations that make electrons heavier are left out.", "These are the figures of the magnetic order that is given, and can change much with that order.", "The remaining notes are on the crystal's structure and ground state.", "r²SCAN puts the magnetic metals Cr, Fe and Co too low in energy beside many of their compounds, so one that has been made can seem unstable, most of all where that element is among its competing phases.", "r²SCAN can give a metal moments that are too large, or that the real one lacks, and can choose the wrong order."], "values": {"plasma_frequency_eV": 3.19, "rms_fermi_velocity_1e5_m_per_s": 2.77, "resistivity_times_mean_free_path_1e-16_ohm_m2": 16.3, "spin_polarisation_of_current_percent": 64}, "structure": {"cell": {"a": 6.737}, "sites": [["Hf", "4a", 0, 0, 0], ["Co", "16e", 0.6252, 0.6252, 0.6252], ["Ir", "4c", 0.25, 0.25, 0.25]], "relaxed_in": "r²SCAN", "starting_structure": "a calculated one from the Alexandria database"}, "ground_state": {"method": "r²SCAN", "program": "dft", "energy_above_hull_meV_per_atom": 65, "magnetic_order": "ferromagnetic"}, "notes_on_the_results": {"notes": ["The mean plasma frequency is 2.89 eV for the majority spin and 1.35 eV for the minority spin, which add in squares. In these sums the two spins have 0.24 and 0.41 states per eV and atom, with root-mean-square velocities of 4.16 and 1.47 × 10⁵ m/s. With one relaxation time, the current's spin polarisation is 64%, in favour of the majority spin."]}, "run_times": {"this_property": ["r²SCAN single point with band energies, 2 runs (6 atoms, 11×11×11 k-mesh, spin-polarised): 26 s (bands at 45 k-points) and 34 s (bands at 104 k-points) on 4 vCPUs (AMD EPYC).", "r²SCAN single point with band energies (6 atoms, 11×11×11 k-mesh, bands at 320 k-points, spin-polarised): 19 s on 16 vCPUs (AMD EPYC).", "BoltzTraP2, band interpolation and Boltzmann transport, 2 runs (6 atoms): 13 s (11 bands, 45 irreducible k-points) and 14 s (12 bands, 104 irreducible k-points) on 4 vCPUs (AMD EPYC).", "Together these used 11 vCPU-minutes."]}}